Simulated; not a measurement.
{"formula": "GeO2", "space_group": "P2_1/c", "property": "effective masses", "method": {"name": "r²SCAN without spin–orbit coupling or phonons, as the bare bands' conductivity masses, averaged over each edge's carriers at 300 K", "program": "The DFT code and BoltzTraP2 26.3.1", "known_error": "In our tests against HSE06 with spin–orbit coupling, r²SCAN's mean masses were 8% off for the electrons of 12 semiconductors and 13% off for the holes of nine, which were mostly too light."}, "notes": ["A carrier's mass is the harmonic mean over directions.", "The distance to the next band is the least at one k-point, among the states within 0.1 eV of the edge.", "Coordinates of k are in the reciprocal axes of the conventional cell.", "The remaining notes are on the crystal's structure and ground state.", "The gap in r²SCAN is typically 20 to 30% too narrow, by our tests."], "caution": "Some of these results are doubtful; see the notes after them.", "values": {"electron_mass_mₑ": 0.26, "electron_masses_by_direction_mₑ": {"at 8° from a": 0.24, "at 8° from the normal to the ab plane": 0.26, "along b": 0.28}, "electron_density_of_states_mass_mₑ": 0.26, "effective_density_of_conduction_states_at_300_K_per_cm3": 3.2e+18, "conduction_bottom_at": "Γ", "distance_to_the_next_conduction_band_eV": 3.51, "hole_mass_mₑ": 3.0, "hole_masses_by_direction_mₑ": {"at 5° from c": 1.8, "along b": 3.3, "at 5° from the normal to the bc plane": 5.9}, "hole_density_of_states_mass_mₑ": 4.6, "effective_density_of_valence_states_at_300_K_per_cm3": 2.4e+20, "valence_top_at": "near k = (0, 0.29, 0)", "distance_to_the_next_valence_band_eV": 0.0}, "structure": {"cell": {"a": 7.348, "b": 4.32, "c": 5.321, "beta": 101.96}, "sites": [["Ge", "2a", 0, 0, 0], ["Ge", "4e", 0.3347, 0.0033, 0.7943], ["O", "4e", 0.1111, 0.7157, 0.2648], ["O", "4e", 0.2221, 0.2291, 0.0345], ["O", "4e", 0.4463, 0.7332, 0.5972]], "relaxed_in": "r²SCAN", "starting_structure": "a calculated one from the Open Quantum Materials Database"}, "ground_state": {"method": "r²SCAN", "program": "dft", "energy_above_hull_meV_per_atom": 29, "magnetic_order": "none"}, "notes_on_the_results": {"notes": ["HSE06 puts the valence top at Γ, so the holes' masses may differ from these.", "The remaining notes are on the crystal's structure and ground state.", "The crystal lies 29 meV per atom above another structure of this formula, one from the Materials Project in space group P4_2/mnm."]}, "run_times": {"this_property": ["r²SCAN single point with band energies, 5 runs (18 atoms, 60 k-points): from 8 s (bands at 95 k-points) to 16 s (bands at 288 k-points) on 16 vCPUs (AMD EPYC), summing to 64 s.", "r²SCAN single point with band energies (18 atoms, 60 k-points, bands at 1 k-point): 7 s on 4 vCPUs (AMD EPYC).", "BoltzTraP2, band interpolation and Boltzmann transport (18 atoms, 5 bands, 606 irreducible k-points): 7 s on 4 vCPUs (Intel Xeon).", "Together these used 18 vCPU-minutes."]}}